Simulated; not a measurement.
{"formula": "V4Ru5Cu", "space_group": "P4/mmm", "property": "relaxed structure and formation energy", "method": {"name": "r²SCAN", "program": "dft", "known_error": "On magnetic metals in our tests, it missed measured formation enthalpies by 0.08 eV per atom and volumes by 2% on average. Its competing phases and elements may have used any of our builds. Put on one zero, their energies agreed within 0.13 meV per atom in nine of ten, but about one magnetic run in fifty ended in another state."}, "notes": ["A learned potential took the relaxation's first steps, and DFT finished it. No distortion of lower symmetry was looked for, except any that an order of spins or orbitals brings, so the crystal may be unstable against one.", "The hull is built from a list of measured and predicted phases of these elements, in the same method. Most of those were relaxed by a learned potential and then loosely by DFT, which in a few left the potential's cell as it was.", "In our tests the cohesive energies of 22 transition metals missed by 0.4 eV per atom on average, and a compound carries its elements' errors in proportion.", "The states at the Fermi level are averaged over about 0.1 eV.", "A label such as V1 counts that element's sites, in the structure's order.", "The formation energy is relative to bcc V, hcp Ru and fcc Cu.", "Our list of phases has no other structure of this formula, so none was compared.", "r²SCAN can give a metal moments that are too large, or that the real one lacks, and can choose the wrong order."], "caution": "Some of these results are doubtful; see the notes after them.", "structure": {"cell": {"a": 3.002, "c": 14.683}, "sites": [["V", "2g", 0, 0, 0.1032], ["V", "2g", 0, 0, 0.312], ["Ru", "1c", 0.5, 0.5, 0], ["Ru", "2h", 0.5, 0.5, 0.2018], ["Ru", "2h", 0.5, 0.5, 0.3975], ["Cu", "1b", 0, 0, 0.5]], "relaxed_in": "r²SCAN", "before_relaxation": {"source": "a calculated one from the Open Quantum Materials Database", "space_group": "P4/mmm", "cell": {"a": 3.011, "c": 14.745}, "sites": [["V", "2g", 0, 0, 0.1034], ["V", "2g", 0, 0, 0.3116], ["Ru", "1c", 0.5, 0.5, 0], ["Ru", "2h", 0.5, 0.5, 0.2011], ["Ru", "2h", 0.5, 0.5, 0.3964], ["Cu", "1b", 0, 0, 0.5]]}}, "values": {"formation_energy_eV_per_atom": -0.268, "energy_above_hull_meV_per_atom": 33, "cohesive_energy_eV_per_atom": 5.67, "band_gap_eV": 0.0, "states_at_fermi_level_per_eV_per_atom": 0.64, "unenhanced_sommerfeld_coefficient_mJ_per_K2_per_mol_of_atoms": 1.51, "density_g_per_cm3": 9.7, "volume_Å3_per_atom": 13.23, "magnetic_order": "ferromagnetic", "kind_of_order_is_decided_in_this_method": false, "net_moment_μB_per_formula_unit": 1.05, "dimensions_of_bonding": 3, "is_polar": false, "nearest_neighbours_Å": {"V–Ru": 2.47, "Ru–Cu": 2.6}, "neighbours": {"V1": "8 Ru (4 at 2.57 and 4 at 2.61 Å) and 6 V (4 at 3.00, 1 at 3.03 and 1 at 3.07 Å)", "V2": "8 Ru (4 at 2.47 and 4 at 2.67 Å), 1 Cu at 2.76 Å and 5 V (4 at 3.00 and 1 at 3.07 Å)", "Ru1": "8 V at 2.61 Å and 6 Ru (2 at 2.96 and 4 at 3.00 Å)", "Ru2": "8 V (4 at 2.57 and 4 at 2.67 Å) and 6 Ru (1 at 2.87, 1 at 2.96 and 4 at 3.00 Å)", "Ru3": "4 V at 2.47 Å, 4 Cu at 2.60 Å and 6 Ru (1 at 2.87, 4 at 3.00 and 1 at 3.01 Å)", "Cu": "8 Ru at 2.60 Å, 2 V at 2.76 Å and 4 Cu at 3.00 Å"}, "lowest_mixture_of_other_formulas": [{"formula": "V3Ru4Cu", "space_group": "R-3m", "share_of_atoms": 0.8, "formation_energy_eV_per_atom": -0.295, "structure_is_by_analogy": true}, {"formula": "V5Ru3", "space_group": "Cmmm", "share_of_atoms": 0.1, "formation_energy_eV_per_atom": -0.367, "structure_is_from": "Alexandria"}, {"formula": "V3Ru5", "space_group": "Pbam", "share_of_atoms": 0.1, "formation_energy_eV_per_atom": -0.29, "structure_is_by_analogy": true}], "energy_above_that_mixture_meV_per_atom": 33}, "notes_on_the_results": {"notes": ["Another state ties with parallel spins, which are shown by convention.", "The relaxed crystal is itself among the listed phases, one from OQMD.", "The magnetic order is undecided, since the lowest states are too close to rank with confidence."]}, "run_times": {"relaxation_and_ground_state": ["The learned potential PET-OMat, first guess at the structure, which DFT may not use (10 atoms): 9 s on 4 vCPUs (AMD EPYC).", "r²SCAN single point, 9 runs (10 atoms): from 12 s (324 k-points, light settings) to 48 s (676 k-points, spin-polarised) on 4 vCPUs (AMD EPYC), summing to 4.2 min.", "r²SCAN single point, 5 runs (20 atoms, spin-polarised): from 14 s (162 k-points, light settings) to 33 s (200 k-points, light settings) on 16 vCPUs (AMD EPYC), summing to 2.0 min.", "r²SCAN relaxation, 3 runs (spin-polarised): from 16 s (10 atoms, 288 k-points, 6 steps) to 57 s (20 atoms, 338 k-points, 4 steps) on 16 vCPUs (AMD EPYC), summing to 94 s.", "r²SCAN relaxation (10 atoms, 288 k-points, 4 steps): 25 s on 4 vCPUs (AMD EPYC).", "r²SCAN single point, 7 runs (spin-polarised, light settings): from 33 s (20 atoms, 196 k-points) to 4.1 min (40 atoms, 128 k-points) on 16 vCPUs (AMD EPYC), summing to 14 min.", "r²SCAN single point with band energies (10 atoms, 676 k-points, bands at 169 k-points, spin-polarised): 22 s on 16 vCPUs (AMD EPYC).", "Together these used 5.1 vCPU-hours."]}}